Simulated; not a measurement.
{"formula": "LaAuO3", "space_group": "Pbcm", "property": "relaxed structure and formation energy", "method": {"name": "r²SCAN", "program": "our DFT code", "known_error": "On oxides and halides in our tests, it missed measured formation enthalpies by 0.07 eV per atom and volumes by 1% on average. Its competing phases and elements may have used any of our builds. Put on one zero, their energies agreed within 0.13 meV per atom in nine of ten, but about one magnetic run in fifty ended in another state."}, "notes": ["A learned potential took the relaxation's first steps, and DFT finished it. No distortion of lower symmetry was looked for, except any that an order of spins or orbitals brings, so the crystal may be unstable against one.", "The values with spin–orbit coupling rest on a further run, with no atom moved. All the others leave it out. In our tests on six compounds, our DFT code and VASP differed by 0.01 eV per atom on average in the coupling's effect on the formation energy.", "The hull is built from a list of measured and predicted phases of these elements, in the same method. Most of those were relaxed by a learned potential and then loosely by DFT, which in a few left the potential's cell as it was.", "In our tests the cohesive energies of 22 transition metals missed by 0.4 eV per atom on average, and a compound carries its elements' errors in proportion.", "A label such as O1 counts that element's sites, in the structure's order.", "The formation energy is relative to double hcp La, fcc Au and O₂ molecules.", "Our list of phases has no other structure of this formula, so none was compared.", "In our tests on compounds of Rh, Ir, Pd, Pt or Au with oxygen or a halogen, the gap in r²SCAN was typically 30 to 50% narrower than HSE06's, which may itself be too wide."], "values": {"formation_energy_eV_per_atom": -2.09, "energy_above_hull_meV_per_atom": 0, "cohesive_energy_eV_per_atom": 5.27, "band_gap_eV": 2.25, "gap_is_direct": true, "least_direct_gap_eV": 2.25, "density_g_per_cm3": 8.43, "volume_Å3_per_atom": 15.13, "magnetic_order": "none", "formation_energy_with_spin_orbit_eV_per_atom": -2.11, "band_gap_with_spin_orbit_eV": 2.2, "least_direct_gap_with_spin_orbit_eV": 2.2, "dimensions_of_bonding": 3, "is_polar": false, "nearest_neighbours_Å": {"Au–O": 1.98, "La–O": 2.43}, "neighbours": {"La": "8 O at 2.43 to 2.66 Å [LaO₈ cube]", "Au": "4 O (2 at 1.98 and 2 at 2.02 Å) [AuO₄ square]", "O1": "2 Au at 2.02 Å (122° apart) and 2 La at 2.66 Å", "O2": "1 Au at 1.98 Å and 3 La (1 at 2.43, 1 at 2.53 and 1 at 2.56 Å)"}, "shortest_distances_of_other_pairs_Å": {"La–Au": 3.37, "Au–Au": 3.53}, "lowest_mixture_of_other_formulas": [{"formula": "La4Au2O9", "space_group": "Pbcn", "share_of_atoms": 0.6, "formation_energy_eV_per_atom": -2.635, "structure_is_from": "the Materials Project"}, {"formula": "LaAu3O6", "space_group": "P-3m1", "share_of_atoms": 0.4, "formation_energy_eV_per_atom": -1.128, "structure_is_from": "our own calculations"}], "energy_above_that_mixture_meV_per_atom": -58}, "measured": ["Measured at an unlisted temperature: a = 4.034 Å, b = 13.073 Å and c = 5.695 Å (Ralle and Jansen, Journal of Solid State Chemistry, 1993; COD 1510212). The relaxed volume is 0.7% larger. In the measured cell, the relaxed fractional coordinates put every atom within 0.02 Å of its measured place.", "Measured: volume 15.02 Å³/atom (diffraction)."], "structure": {"cell": {"a": 4.045, "b": 13.111, "c": 5.705}, "sites": [["La", "4d", 0.235, 0.0818, 0.25], ["Au", "4d", 0.428, 0.8295, 0.25], ["O", "4c", 0.3311, 0.25, 0], ["O", "8e", 0.2438, 0.5795, 0.5061]], "relaxed_in": "r²SCAN", "before_relaxation": {"source": "a measured one from the Crystallography Open Database", "space_group": "Pbcm", "cell": {"a": 4.034, "b": 13.073, "c": 5.695}, "sites": [["La", "4d", 0.2357, 0.0823, 0.25], ["Au", "4d", 0.4285, 0.8293, 0.25], ["O", "4c", 0.3275, 0.25, 0], ["O", "8e", 0.2449, 0.5796, 0.5061]]}}, "notes_on_the_results": {"notes": ["Through its 8 O, La shares edges with 6 La and 4 Au, and corners with 2 La and 2 Au. Through its 4 O, Au shares edges with 4 La, and corners with 2 La and 2 Au (Au–O–Au 122°).", "The relaxed crystal is itself among the listed phases, one from the Materials Project, and the Materials Project or the COD lists a sample in its space group.", "No moments survive from a start with parallel spins.", "The band gap is direct, at a point near k = (0.03, 0, 0.33). Here k is in the reciprocal axes of the conventional cell."]}, "run_times": {"relaxation_and_ground_state": ["Our DFT code, r²SCAN single point, 3 runs (20 atoms): from 8 s (24 k-points) to 24 s (140 k-points) on 4 vCPUs (AMD EPYC), summing to 45 s.", "Our DFT code, r²SCAN relaxation (20 atoms, 32 k-points, 5 steps): 22 s on 4 vCPUs (AMD EPYC).", "Our DFT code, r²SCAN single point with band energies (20 atoms, 32 k-points, bands at 59 k-points): 12 s on 16 vCPUs (AMD EPYC).", "Our DFT code, r²SCAN single point with band energies, 2 runs (20 atoms, 32 k-points): 16 s (bands at 20 k-points) and 18 s (bands at 23 k-points) on 4 vCPUs (AMD EPYC).", "Our DFT code, r²SCAN+SOC single point with band energies (20 atoms, 24 k-points, bands at 17 k-points): 22 s on 16 vCPUs (AMD EPYC).", "Together these used 16 vCPU-minutes."]}}